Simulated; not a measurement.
{"material": "amorphous Si₈₆B₁₄ oxynitride with 79% N", "family": "silicate glasses and oxynitrides", "design": {"base": "Si", "second": "B", "second_percent": 14, "third": null, "third_percent": 0, "fourth": null, "fourth_percent": 0, "nitrogen": 79}, "nominal_atomic_percent": {"B": 5.87, "N": 45.86, "O": 12.19, "Si": 36.08}, "method": "One cell of this glass, which learned potentials quenched from the melt and DFT then relaxed. One cell's values scatter about the glass's. Springs kept the hot anions from pairing. So fast a quench leaves more disorder than a real glass has, and the composition may really crystallise or unmix. VASP then calculated the cells in r²SCAN+rVV10 at one k-point, without spin. A learned potential proposes how the ions follow a strain or a field, and directions in which it slides are pinned. That can leave one cell's modulus a fifth too high. The moduli are Voigt's averages, an upper bound. Neighbours are counted within 1.32 times the cation's usual distance to its three nearest anions, and their means are over the cations. The mean bond length averages each kind of bond's median. The formation energy is from the elements' crystals and molecules, with no correction. The electrons' responses are plain r²SCAN's. The spectrum is of independent electrons on a finer mesh, with the empty bands raised by HSE06's shift. Tauc's line is fitted where α is 30,000 to 200,000 per cm, and no gap is given where it ends well below the cells' lowest transitions. The index is at 633 nm, from ε∞ in a finite field, with that spectrum's dispersion.", "check_against_measurements": {"summary": "Against measurements on dense films and bulk glasses of oxides and oxynitrides, this method's mean error, and its root-mean-square error in a change, were: density 1% low and 5% (45 cases); Young's modulus 18% low and 21% (29 cases); index 1% high and 3% (34 cases); dielectric constant κ 3% low and 37% (76 cases); Tauc gap 13% low and 23% (31 cases, and 1 with no value). Over amorphous materials of all sorts, they were 1% high and 2% for 50 bond lengths, and 1% high and 13% for 53 coordination numbers. No formation energy or thermal conductivity was compared.", "properties": {"density": {"bar": "met", "least_change_taken_as_resolved": "12%"}, "Young's modulus": {"bar": "missed, with an error in a change of 21% (23% among films), against a bar of 11% and 64% for predicting no change", "least_change_taken_as_resolved": "26%"}, "refractive index": {"bar": "missed, with an error in a change of 4.1% among films, against a bar of 3.5% and 19% for predicting no change", "least_change_taken_as_resolved": "7%"}, "dielectric constant κ": {"bar": "missed, with an error in a change of 37% (45% among films), against a bar of 15% and 90% for predicting no change", "least_change_taken_as_resolved": "45%"}, "Tauc gap": {"bar": "missed, with an error in a change of 23%, against a bar of 9% and 39% for predicting no change", "least_change_taken_as_resolved": "26%"}, "mean bond length": {"bar": "missed, with an error in a change of 2.7% among films, against a bar of 2% and 22% for predicting no change", "least_change_taken_as_resolved": "4%"}, "mean coordination number": {"bar": "missed, with an error in a change of 13% (15% among films), against a bar of 10% and 69% for predicting no change", "least_change_taken_as_resolved": "17%"}}}, "caution": "Some of these results are doubtful; see the notes after them.", "atoms_in_the_cell": {"B": 6, "N": 46, "O": 12, "Si": 36}, "density_g_per_cm3": 2.868, "youngs_modulus_gpa": 196.29, "mean_coordination": 3.905, "mean_bond_length_angstrom": 1.697, "formation_energy_ev_per_atom": -1.338, "static_dielectric_constant": 7.783, "refractive_index": 1.936, "tauc_gap_ev": 4.576, "bulk_modulus_gpa": 137.614, "shear_modulus_gpa": 77.753, "electronic_dielectric_constant": 3.648, "hse06_gap_between_levels_at_gamma_ev": 4.375, "failures": [], "structure_from_the_learned_potential": {"cubic_cell_side_angstrom": 10.351, "positions_angstrom": {"B": [[0.085, 9.66, 7.083], [5.898, 1.153, 6.062], [8.883, 8.568, 5.772], [3.944, 8.647, 6.845], [1.121, 9.294, 2.054], [7.911, 7.924, 3.817]], "N": [[6.872, 9.144, 8.982], [1.75, 7.547, 4.707], [9.402, 9.773, 6.228], [7.583, 4.294, 9.667], [2.505, 0.5, 3.815], [5.196, 6.74, 9.306], [10.032, 1.613, 4.546], [10.259, 5.593, 3.42], [5.905, 5.368, 1.312], [5.236, 3.795, 9.127], [2.486, 9.435, 1.522], [0.748, 5.936, 6.818], [3.086, 9.776, 6.684], [5.04, 0.548, 5.09], [7.644, 6.662, 10.341], [0.011, 6.167, 9.67], [6.267, 2.631, 1.239], [8.817, 5.766, 7.846], [5.99, 2.486, 6.681], [2.411, 7.431, 9.986], [2.73, 2.496, 8.35], [7.687, 6.75, 3.019], [3.786, 4.405, 6.681], [6.036, 5.48, 6.854], [0.583, 0.76, 7.488], [1.202, 2.776, 2.631], [2.649, 1.777, 6.107], [1.38, 4.756, 1.223], [7.098, 1.217, 3.558], [9.215, 8.001, 4.444], [2.794, 5.101, 9.309], [0.331, 0.143, 2.292], [7.826, 7.874, 6.536], [7.242, 1.586, 9.101], [8.804, 2.731, 6.913], [0.645, 8.316, 7.508], [4.339, 6.319, 4.708], [2.058, 10.301, 9.245], [4.186, 8.851, 3.733], [6.953, 0.351, 6.681], [0.752, 3.46, 6.406], [9.435, 0.089, 10.038], [0.578, 2.04, 0.068], [3.364, 7.225, 7.188], [5.324, 8.537, 6.405], [8.564, 5.253, 5.447]], "O": [[3.209, 2.9, 0.585], [6.908, 8.825, 4.101], [2.42, 4.57, 3.939], [4.966, 4.003, 3.299], [0.656, 8.036, 2.338], [4.358, 9.215, 9.816], [5.97, 8.115, 1.223], [7.705, 4.137, 3.066], [4.799, 0.558, 2.11], [3.334, 6.445, 2.553], [9.01, 2.046, 1.982], [7.144, 0.123, 0.988]], "Si": [[4.448, 5.974, 6.321], [5.498, 9.255, 4.773], [7.473, 1.855, 7.397], [2.443, 3.29, 6.795], [6.785, 9.088, 7.245], [3.868, 5.162, 3.523], [6.241, 4.005, 2.256], [6.345, 1.094, 2.056], [10.175, 1.967, 6.3], [8.548, 5.383, 3.737], [3.352, 0.56, 5.302], [6.885, 6.787, 1.519], [0.538, 0.74, 9.268], [3.495, 3.522, 9.451], [3.552, 10.077, 2.678], [5.706, 8.293, 9.953], [3.519, 6.608, 8.979], [7.698, 0.088, 9.812], [1.624, 3.034, 0.987], [1.14, 4.494, 2.91], [3.318, 7.429, 3.89], [2.771, 9.109, 10.214], [6.221, 5.447, 9.946], [2.44, 0.819, 7.677], [8.646, 1.633, 3.529], [0.282, 7.295, 3.762], [7.626, 6.136, 6.6], [1.027, 1.291, 3.44], [8.711, 5.585, 9.604], [9.842, 4.646, 6.584], [1.636, 7.317, 6.435], [1.573, 5.901, 10.326], [10.287, 6.813, 8.049], [6.649, 2.914, 9.942], [5.342, 3.897, 7.277], [9.903, 1.059, 1.071]]}}, "structure_relaxed_by_dft": {"cubic_cell_side_angstrom": 10.345, "positions_angstrom": {"B": [[0.088, 9.666, 7.082], [5.89, 1.156, 6.055], [8.888, 8.572, 5.756], [3.95, 8.649, 6.847], [1.114, 9.281, 2.046], [7.913, 7.925, 3.812]], "N": [[6.873, 9.134, 8.973], [1.753, 7.551, 4.693], [9.407, 9.77, 6.224], [7.589, 4.293, 9.666], [2.5, 0.481, 3.813], [5.193, 6.728, 9.293], [10.026, 1.623, 4.551], [10.252, 5.586, 3.422], [5.901, 5.366, 1.318], [5.243, 3.8, 9.129], [2.484, 9.425, 1.518], [0.757, 5.943, 6.813], [3.1, 9.786, 6.681], [5.033, 0.559, 5.082], [7.646, 6.674, 0.002], [0.014, 6.155, 9.669], [6.269, 2.63, 1.241], [8.814, 5.771, 7.843], [5.99, 2.491, 6.683], [2.404, 7.423, 9.976], [2.775, 2.482, 8.328], [7.683, 6.75, 3.017], [3.79, 4.417, 6.679], [6.04, 5.485, 6.853], [0.58, 0.777, 7.493], [1.211, 2.764, 2.635], [2.603, 1.786, 6.077], [1.378, 4.745, 1.227], [7.086, 1.207, 3.557], [9.218, 8.009, 4.431], [2.797, 5.092, 9.312], [0.327, 0.133, 2.296], [7.831, 7.872, 6.524], [7.233, 1.575, 9.104], [8.798, 2.72, 6.922], [0.641, 8.322, 7.501], [4.333, 6.315, 4.703], [2.048, 10.285, 9.233], [4.191, 8.844, 3.716], [6.945, 0.352, 6.68], [0.747, 3.473, 6.436], [9.426, 0.089, 10.037], [0.581, 2.034, 0.072], [3.36, 7.224, 7.188], [5.321, 8.533, 6.389], [8.565, 5.255, 5.444]], "O": [[3.213, 2.892, 0.582], [6.907, 8.823, 4.103], [2.407, 4.559, 3.958], [4.956, 3.986, 3.309], [0.647, 8.013, 2.31], [4.351, 9.199, 9.777], [5.948, 8.111, 1.216], [7.686, 4.14, 3.078], [4.791, 0.556, 2.094], [3.327, 6.418, 2.546], [9.009, 2.051, 1.992], [7.14, 0.109, 1.0]], "Si": [[4.454, 5.99, 6.319], [5.495, 9.261, 4.756], [7.465, 1.846, 7.402], [2.448, 3.296, 6.785], [6.787, 9.08, 7.23], [3.858, 5.146, 3.537], [6.23, 4.0, 2.258], [6.338, 1.091, 2.054], [10.172, 1.976, 6.307], [8.541, 5.384, 3.735], [3.347, 0.574, 5.299], [6.872, 6.789, 1.523], [0.531, 0.734, 9.269], [3.503, 3.515, 9.445], [3.548, 10.07, 2.669], [5.704, 8.282, 9.936], [3.515, 6.604, 8.966], [7.692, 0.076, 9.818], [1.628, 3.026, 0.993], [1.136, 4.481, 2.914], [3.319, 7.426, 3.869], [2.77, 9.103, 10.205], [6.202, 5.433, 9.943], [2.432, 0.814, 7.667], [8.63, 1.633, 3.541], [0.285, 7.293, 3.746], [7.628, 6.143, 6.593], [1.027, 1.281, 3.449], [8.7, 5.597, 9.601], [9.845, 4.667, 6.577], [1.638, 7.326, 6.421], [1.576, 5.893, 10.328], [10.293, 6.814, 8.05], [6.658, 2.91, 9.944], [5.344, 3.904, 7.275], [9.898, 1.057, 1.082]]}}, "notes_on_the_results": {"known_limit": "Over the 6 cells of amorphous Si₈₆B₁₄ oxynitride with 79% N, 2 of the 35 B atoms have only two neighbours. The learned potential's fast quench often leaves such atoms, so boron's coordination here, and the properties that depend on it, needn't be a real glass's."}, "run_times": ["melt and quench on the learned potential PET-MAD-S 1.6 (with VASP's single points, to correct its pressure), 6 runs (98 to 100 atoms): 7,021 to 7,520 s each on 4 vCPUs (AMD EPYC).", "r²SCAN+rVV10 relaxation in VASP, 6 runs (98 to 100 atoms): 229 to 804 s each on 16 vCPUs (AMD EPYC, Intel Xeon).", "r²SCAN response to a field in VASP, 4 runs (100 atoms): 799 to 940 s each on 16 vCPUs (AMD EPYC).", "r²SCAN+rVV10 force constants in VASP, 4 runs (100 atoms): 348 to 524 s each on 16 vCPUs (AMD EPYC, Intel Xeon).", "r²SCAN+rVV10 elastic constants in VASP, 6 runs (98 to 100 atoms): 502 to 745 s each on 16 vCPUs (AMD EPYC, Intel Xeon).", "HSE06 levels in VASP, 4 runs (100 atoms): 111 to 133 s each on 16 vCPUs (AMD EPYC).", "r²SCAN optical spectrum in VASP, 4 runs (100 atoms): 405 to 610 s each on 16 vCPUs (AMD EPYC, Intel Xeon)."]}